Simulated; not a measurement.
{"formula": "Y2SeS", "space_group": "R3m", "property": "orbital make-up of the electronic states", "method": {"name": "r²SCAN, with Löwdin's projections of the states", "program": "our DFT code", "known_error": "In our tests on 61 crystals, our DFT code and VASP agreed within 0.05 eV on a centre and 1 point on a share nine times in ten, but another choice of orbitals often changes a share by 10 to 60% of itself, and typically moves a centre by 0.1 eV, or by 0.3 for an early metal's d and 0.7 for a metal's p."}, "notes": ["Our DFT code projects the states on free atoms' orbitals, made orthogonal by Löwdin's method, and our own script averages over energy, so counts and shares are approximate.", "A shell's centre is the mean energy of the middle 80% of its filled states, over all its element's atoms, and its marks are the means around their 10% and 90% points. Its count includes its share of the bonds, so a formally empty shell has one too.", "Energies are from the Fermi level, and states are counted down to −17 eV. A shell may have gaps between its marks, so its centre is a mean and needn't be a level. Weight in a distant band can pull a mark far out, and the centre too.", "Densities of states are of both spins, and are converged to about 5%, except beside narrow peaks and in dips. Those at the Fermi level are averaged over about 0.1 eV, so beside a steep edge they take in its tail.", "The rest of the states lies in shells that aren't named, such as most elements' outer s, or in no orbital, as between the atoms. Most metals' empty p shells aren't projected on, so their neighbours' counts and shares take in part of that weight.", "The d shell of Y is wide enough to take in part of the neighbours' states, so its weight in the filled states and at the Fermi level can be too high.", "These states are calculated without spin–orbit coupling, which would split Se 4p."], "values": {"filled_shells": {"Y 4d": {"electrons_per_atom": 2.2, "centre_eV": null, "lower_mark_eV": null, "upper_mark_eV": -0.6}, "Se 4p": {"electrons_per_atom": 4.7, "centre_eV": -4.64, "lower_mark_eV": -6.1, "upper_mark_eV": -3.7}, "S 3p": {"electrons_per_atom": 4.5, "centre_eV": -5.72, "lower_mark_eV": -6.6, "upper_mark_eV": -4.6}}, "states_at_the_fermi_level_per_eV_per_atom": 0.12, "mean_states_per_eV_per_atom_in_ranges_from_the_fermi_level": {"−1.5 to 0 eV": 0.31, "−0.3 to 0 eV": 0.11, "0 to 0.3 eV": 0.17, "0 to 1.5 eV": 0.59}, "shares_at_the_fermi_level_percent": {"Y 4d": 86, "Se 4p": 3, "S 3p": 3, "the rest": 8}, "states_at_the_fermi_level_per_eV_per_atom_of_its_element": {"Y 4d": 0.2, "Se 4p": 0.015, "S 3p": 0.014}}, "structure": {"cell": {"a": 3.909, "c": 20.608}, "sites": [["Y", "3a", 0, 0, 0], ["Y", "3a", 0, 0, 0.1851], ["Se", "3a", 0, 0, 0.4244], ["S", "3a", 0, 0, 0.5951]], "relaxed_in": "r²SCAN", "starting_structure": "a calculated one from the Alexandria database"}, "ground_state": {"method": "r²SCAN", "program": "our DFT code", "energy_above_hull_meV_per_atom": 0, "magnetic_order": "none"}, "notes_on_the_results": {"notes": ["Part of Y 4d lies far down, among the s bands, which pull its lower mark down to −10.9 eV, and can pull its centre too, which comes out at −3.76 eV, so neither is given as a value.", "Within 1.5 eV of the Fermi level the density of states, per eV and atom and averaged over about 0.1 eV, is highest (1.14) at +0.75 eV. It stays above half of that from +0.48 to +1.03 eV. Within 1.5 eV of the Fermi level it is lowest (0.094) at −0.05 eV."]}, "run_times": {"this_property": ["Our DFT code, r²SCAN single point with density of states (4 atoms, 11×11×11 k-mesh, 20×20×20 k-mesh for the density of states): 24 s on 16 vCPUs (AMD EPYC)."]}}